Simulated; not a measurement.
{"formula": "CsRuP2O7", "space_group": "C2", "property": "band gap", "method": {"name": "HSE06, without phonons or spin–orbit coupling", "program": "our DFT code", "known_error": "In our one test on a magnet of a 4d or 5d metal HSE06's gap was about 2 eV wider than the measured one, and in 44 magnetic insulators of 3d metals it missed by 0.7 eV on average."}, "notes": ["Excitations within a partly filled d shell can absorb light far below this gap.", "An atomic sphere holds only a third to three quarters of a 4d or 5d ion's spin.", "Coordinates of k are in the reciprocal axes of the conventional cell.", "The remaining notes are on the crystal's structure and ground state.", "r²SCAN can choose the wrong magnetic order, or give one to a crystal that really has none."], "caution": "The crystal's structure or ground state is in some doubt; see the notes after the results.", "structure": {"cell": {"a": 7.244, "b": 8.394, "c": 6.282, "beta": 90.9}, "sites": [["Cs", "2a", 0, 0, 0], ["Ru", "2b", 0, 0.6549, 0.5], ["P", "4c", 0.1934, 0.3144, 0.5679], ["O", "2b", 0, 0.2326, 0.5], ["O", "4c", 0.1504, 0.4781, 0.6541], ["O", "4c", 0.1786, 0.8148, 0.6275], ["O", "4c", 0.2152, 0.7002, 0.2739]], "relaxed_in": "r²SCAN", "starting_structure": "a calculated one from the Open Quantum Materials Database"}, "values": {"band_gap_eV": 2.54, "gap_type": "direct", "valence_top_at": "zone-boundary point k = (0, 1, 0)", "conduction_bottom_at": "zone-boundary point k = (0, 1, 0)", "least_direct_gap_eV": 2.54, "sizes_of_the_largest_moments_within_atomic_spheres_μB": {"Ru": 0.65}}, "ground_state": {"method": "r²SCAN", "program": "our DFT code", "energy_above_hull_meV_per_atom": 53, "band_gap_eV": 0.86, "magnetic_order": "ferromagnetic", "kind_of_order_is_decided_in_this_method": false}, "repeats": [{"of": "relaxation and ground state", "report": ["VASP relaxed CsRuP₂O₇ again in r²SCAN, from our DFT code's structure but with its own starting spins, with VASP's own PAW files and energies of the elements. Our DFT code's values are in brackets.", "It has space group C2, with a = 7.241 Å (7.244 Å), b = 8.391 Å (8.394 Å), c = 6.279 Å (6.282 Å), β = 90.93° (90.90°), and no atom shifted by more than 0.003 Å within the cell.", "Formation energy: −2.041 eV per atom (−2.036).", "Volume: 17.34 Å³ per atom (17.36).", "Gap in HSE06: 2.55 eV (2.54).", "Gap in r²SCAN: 0.87 eV (0.86).", "Net moment: 1.00 μB per formula unit (1.00).", "Largest site moment: 0.64 μB (0.63).", "Magnetism: undecided, since the lowest states are too close to rank with confidence. One has opposed spins and no net moment, and the results here are for another, which is ferromagnetic, with a net moment of 1.00 μB per formula unit (μ₀M = 0.061 T). The moments within atomic spheres, whose radii are about 0.4 of each atom's shortest bond and so grow with it, are Ru 0.64, O3 0.04 μB.", "This is the lowest state found from seven collinear starts. On the structure relaxed from parallel spins, rougher runs with fewer k-points give the states these energies in meV per Ru, by the share of Ru–Ru pairs that are opposed: all at 5.54 Å and none at 6.28 Å, −13.2; none at 5.54 Å and all at 6.28 Å, −11.3; half at 5.54 Å and none at 6.28 Å, −8.3; all at 5.54 Å and all at 6.28 Å, −7.0; parallel, 0. With the full k-points, and relaxed only where that promised a gain, the best other state lies 0.9 meV per Ru higher. The gap depends on the order: in r²SCAN and on the same k-points, the other state, with opposed spins and no net moment, has a gap that is 0.11 eV wider. The list leaves out further states, from −4.4 up.", "The rougher runs and the final ones disagree by far more than their k-points explain, so they probably reached different fillings of the orbitals. So the differences from parallel spins in the list aren't couplings of the spins and aren't counted as such, and the order is in doubt.", "For the gap, VASP ran HSE06 on a coarse k-mesh. Its gap is corrected by the change in our DFT code's from that mesh to the ground state's, which is under 0.01 eV."], "run_times": {"this_calculation": ["The learned potential PET-OMat, finite-difference Hessian to precondition DFT's relaxation (11 atoms): 10 s on 4 vCPUs (Intel Xeon).", "Our DFT code, HSE06 single point with band energies (11 atoms, 18 k-points, bands at 1 k-point, spin-polarised): 34 s on 16 vCPUs (Intel Xeon)."]}}, {"of": "a hybrid functional", "report": ["VASP repeated HSE06 on the ground state's structure, at the same band edges, and found a gap of 2.55 eV. It ran on a coarse k-mesh. Its gap is corrected by the change in our DFT code's from that mesh to a finer one, which is under 0.01 eV and is included in that figure.", "Moments in HSE06: Ru 0.65 (0.63 before) μB, with a net moment of 1.00 μB per formula unit."], "run_times": {"this_calculation": ["Our DFT code, HSE06 single point with band energies (11 atoms, 18 k-points, bands at 1 k-point, spin-polarised): 34 s on 16 vCPUs (Intel Xeon)."]}}], "notes_on_the_results": {"notes": ["Both edges belong to the minority spin.", "The remaining notes are on the crystal's structure and ground state.", "The magnetic order is undecided, since the lowest states are too close to rank with confidence.", "The ground state leaves out spin–orbit coupling, which is strong on Ru, and can change or remove the moments, and with them the order and any gap."]}, "run_times": {"this_property": ["Our DFT code, HSE06 single point with band energies (11 atoms, 45 k-points, bands at 6 k-points, spin-polarised): 30 s on 16 vCPUs (Intel Xeon)."]}}